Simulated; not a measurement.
{"formula": "Ti5RuIr4", "space_group": "P4/mmm", "property": "Bader charges", "method": {"name": "r²SCAN, with Bader's analysis of the density", "program": "our DFT code", "known_error": "In our tests on over 100 crystals, our DFT code's and VASP's mean charges of an element differed by 0.01 e in the median, and by about 0.3 e at most, in perchlorates, where our DFT code's match a calculation with all the electrons."}, "notes": ["Sites are numbered by element in the order of the structure's list, and are given only where an element's atoms differ by 0.05 e or more.", "A Bader charge is not an oxidation state: in a salt it's usually smaller, and in an alloy it also counts how the atoms share the space.", "Our own script averages the atoms' charges, and gives any maximum of the density on a bond between two like atoms of a non-metal or metalloid to those atoms.", "Electrons between the atoms, as in an electride, count as an atom's unless the density has a maximum there.", "The values leave out spin–orbit coupling."], "values": {"mean_charges_e": {"Ti": 1.53, "Ru": -1.32, "Ir": -1.58}, "charges_of_unlike_sites_e": {"Ti1": 1.55, "Ti2": 1.55, "Ti3": 1.5, "Ir1": -1.55, "Ir2": -1.61}, "mean_basin_volumes_Å3": {"Ti": 8.9, "Ru": 19.8, "Ir": 20.9}}, "structure": {"cell": {"a": 3.162, "c": 14.829}, "sites": [["Ti", "1a", 0, 0, 0], ["Ti", "2g", 0, 0, 0.1993], ["Ti", "2g", 0, 0, 0.4002], ["Ru", "1d", 0.5, 0.5, 0.5], ["Ir", "2h", 0.5, 0.5, 0.0994], ["Ir", "2h", 0.5, 0.5, 0.2986]], "relaxed_in": "r²SCAN", "starting_structure": "a calculated one from the Alexandria database"}, "ground_state": {"method": "r²SCAN", "program": "our DFT code", "energy_above_hull_meV_per_atom": 76, "magnetic_order": "none"}, "run_times": {"this_property": ["Our DFT code, r²SCAN single point with Bader charges (10 atoms, 576 k-points): 25 s on 4 vCPUs (AMD EPYC)."]}}